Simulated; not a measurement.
{"material": "amorphous LaAlO₃", "defect": "electrons trapped by the film itself, singly and as a closed-shell pair", "method": "These results are calculated by density functional theory, in the hybrid HSE06 unless a key names another functional. The film is modelled by 6 periodic cells, with no surface, which were chosen from 8 for a low energy and a wide gap. First the learned potential PET-MAD-S 1.6 quenched them from the melt at about 60 K/ps, with springs to keep hot anions from pairing. r²SCAN then aged each by keeping whichever of over 100 local disturbances lowered it, and r²SCAN+rVV10 relaxed it to zero stress. Plain r²SCAN then relaxed its atoms once more. Each site is one cell, with the deepest trap that was found in it at each charge. A pair can lie elsewhere than a single carrier, or switch several bonds, so U needn't be one trap's. Our plane-wave PAW DFT code relaxed each charge at fixed volume and spin, first in r²SCAN (500 eV) from distorted starts and from the neighbouring charges' structures, and then in HSE06 (450 eV) from the best of those, at the k-point (¼, ¼, ¼), with Γ too for the band edges. Spin–orbit coupling and zero-point motion are left out. Charged cells have Kumagai and Oba's correction, and vertical levels that of Gake et al., both in our own code, with the film's dielectric constants from perturbation theory in r²SCAN, at Γ in one to three of its cells.", "known_error": "In our tests, mostly on vacancies, H and main-group guests in oxides and nitrides, a site's thermodynamic level in HSE06 moved by 0.05 eV in VASP at the same structures (root mean square), by 0.2 in a cell four times as large, and by 0.2 with 60% more starts, which moved a mean of six sites by 0.1. Most hardly moved, and a few by 1 eV or more. Those starts moved HSE06's vertical levels by 0.4 eV, and formation energies in both HSE06 and r²SCAN by 0.2, apart from two sites in Si₃N₄. Where we compared them, HSE06's gaps of such cells lay from about 1.5 eV under measured ones (SiO₂ and AlN) to about 1 over (Nb₂O₅), so whether a level near an edge is in a real film's gap isn't settled.", "check_against_measurements": "In HSE06, eleven vertical levels in amorphous oxides were 0.9 eV from measured absorption, photoemission and detrapping energies (root mean square), which misses our bar of 0.6, though an absorption also has the attraction that these leave out. The error in a change was 1.2 eV, against 2.1 for predicting none. HSE06's thermodynamic levels in two silicate glasses failed against redox potentials in melts: under 80% of pairs were in order, and changes were worse than predicting none. A melt compensates each charge and these cells don't, and the errors follow the defect's charge, by about 1 eV for each unit.", "definitions": "A level is the Fermi level at which two relaxed charges are equal in energy, whatever barrier lies between them. A vertical level keeps the atoms of its first charge, and has no attraction between electron and hole. Each method's edges are its own highest filled and lowest empty levels of the same cell with nothing added. They can be tail states, and they and the film's own traps can lie on the miscoordinated atoms that a fast quench leaves. U is the level at which a charge gains an electron less that at which it loses one. A carrier counts as spread if under about half of it lies in a sphere of 15 atoms' volume. So small a cell can't hold a shallow, hydrogen-like state. A state with no unpaired electron is spin-restricted. Each method has its own state of each charge, which is the lowest that it found, except that one with a spread carrier has to be 0.7 eV lower to count. Charges that weren't tried can be lower, as the film itself can trap further carriers. A bond is any contact within 0.45 Å of the covalent radii's sum that no third atom bridges at over 80°. An atom's spin or share is that in its Voronoi cell.", "charges_tried": ["0", "−1", "−2"], "site": "6 of 6", "the_host_cells_atoms_by_number_of_bonds_in_r2scan": {"Al": {"4": 16, "5": 5}, "La": {"6": 9, "7": 7, "8": 5}, "O": {"3": 21, "4": 41, "5": 1}}, "structure_before_relaxing_made_from_the_r2scan_host": {"lattice_angstrom": [[11.279, -0.109, -0.594], [-0.114, 11.239, 0.121], [-0.589, 0.108, 11.997]], "positions_angstrom": {"Al1": [9.94, 8.57, 10.46], "Al2": [1.31, 3.86, 5.98], "Al3": [10.45, 3.43, 3.3], "Al4": [5.85, 9.24, 1.19], "Al5": [0.14, 8.69, 5.21], "Al6": [9.59, 3.07, 6.33], "Al7": [3.1, 6.09, 8.29], "Al8": [7.46, 5.96, 12.18], "Al9": [9.51, 1.26, 1.74], "Al10": [6.97, 2.63, 9.95], "Al11": [7.73, 1.95, 4.01], "Al12": [1.02, 6.56, 10.64], "Al13": [4.09, 8.03, -1.28], "Al14": [3.2, 5.83, 5.51], "Al15": [5.57, 4.39, 4.13], "Al16": [6.9, 6.48, 2.33], "Al17": [8.65, 10.23, 0.07], "Al18": [3.39, 0.26, 1.31], "Al19": [0.38, 6.06, 7.49], "Al20": [2.9, 1.43, 7.67], "Al21": [5.07, 5.32, 10.15], "La22": [3.29, 6.24, 1.86], "La23": [3.0, 9.24, 7.44], "La24": [2.47, 3.36, 10.62], "La25": [6.49, 8.39, 9.4], "La26": [5.67, 3.47, 7.23], "La27": [9.36, 8.52, 7.25], "La28": [5.06, 0.09, 10.19], "La29": [9.08, 5.77, 5.07], "La30": [-0.38, 6.76, 2.0], "La31": [3.41, 9.26, 3.7], "La32": [6.19, -0.03, 6.46], "La33": [8.96, 0.56, 8.91], "La34": [5.91, 2.95, 1.12], "La35": [8.55, 9.72, 3.63], "La36": [10.47, 3.39, 11.4], "La37": [0.28, 0.66, 5.88], "La38": [0.44, 10.24, 2.09], "La39": [1.14, 11.13, 10.22], "La40": [2.35, 2.95, 2.93], "La41": [5.87, 7.34, 5.69], "La42": [8.49, 5.42, 9.06], "O43": [10.05, 6.24, 7.57], "O44": [7.8, 10.11, 7.71], "O45": [4.28, 4.52, 11.52], "O46": [10.02, 9.05, 0.05], "O47": [1.57, 4.68, 1.62], "O48": [5.45, 8.87, -0.49], "O49": [0.56, 2.77, 4.67], "O50": [4.42, 1.54, 6.82], "O51": [6.34, 4.17, 9.41], "O52": [10.55, 2.68, 1.72], "O53": [10.29, 0.15, 2.89], "O54": [5.69, 7.78, 2.22], "O55": [6.78, 5.72, 3.92], "O56": [6.08, 1.93, 11.24], "O57": [4.24, 6.98, 9.54], "O58": [7.68, 0.33, 4.65], "O59": [6.68, 1.51, 8.58], "O60": [2.32, 4.55, 4.65], "O61": [10.34, 9.75, 5.46], "O62": [2.46, 0.36, 2.83], "O63": [4.8, 9.48, 5.58], "O64": [2.11, 10.65, 0.44], "O65": [2.74, 9.44, 9.84], "O66": [7.03, 6.85, 7.61], "O67": [8.15, 7.94, 5.11], "O68": [3.2, 1.43, 9.42], "O69": [1.76, 11.21, 7.68], "O70": [3.74, 1.91, 0.81], "O71": [6.9, 5.05, 1.28], "O72": [7.93, 1.84, 2.27], "O73": [5.0, 10.03, 8.38], "O74": [-0.17, 7.5, 11.46], "O75": [1.76, 8.05, 2.31], "O76": [3.71, 7.02, 6.89], "O77": [9.73, 0.44, 0.22], "O78": [6.35, 2.88, 4.53], "O79": [10.95, 4.28, 6.1], "O80": [9.6, 5.23, -0.3], "O81": [10.29, 5.15, 3.21], "O82": [9.19, 2.9, 4.52], "O83": [7.48, 9.91, 1.35], "O84": [4.47, 4.18, 2.79], "O85": [6.51, 6.32, 10.75], "O86": [10.36, 9.87, 9.31], "O87": [1.48, 6.78, 8.87], "O88": [7.29, 10.44, 10.52], "O89": [0.49, 1.96, 10.84], "O90": [10.61, 8.47, 3.05], "O91": [1.66, 9.57, 5.23], "O92": [8.7, 2.83, 9.94], "O93": [10.01, 1.5, 6.92], "O94": [2.48, 7.03, 11.57], "O95": [4.65, 10.42, 1.75], "O96": [8.7, 7.77, 9.56], "O97": [3.88, 4.6, 8.82], "O98": [0.07, 7.25, 6.17], "O99": [4.83, 4.97, 5.63], "O100": [0.63, 4.86, 10.64], "O101": [8.22, 4.0, 6.88], "O102": [8.39, 7.03, 1.53], "O103": [3.68, 6.97, 4.21], "O104": [1.99, 5.31, 6.94], "O105": [1.78, 2.51, 6.96]}}, "gap_in_hse06_ev": 5.2, "gap_in_r2scan_ev": 4.15, "levels": [{"charges": "0/−1", "above_valence_edge_in_hse06_ev": 4.87, "below_conduction_edge_in_hse06_ev": 0.33, "above_valence_edge_in_r2scan_ev": 4.04}, {"charges": "−1/−2", "above_valence_edge_in_hse06_ev": 4.68, "below_conduction_edge_in_hse06_ev": 0.52, "above_valence_edge_in_r2scan_ev": 3.96}, {"charges": "0/−2", "above_valence_edge_in_hse06_ev": 4.77, "below_conduction_edge_in_hse06_ev": 0.43, "above_valence_edge_in_r2scan_ev": 4.0}], "vertical_levels": [{"from_charge": "−1", "to_charge": "0", "above_valence_edge_in_hse06_ev": 3.68, "below_conduction_edge_in_hse06_ev": 1.52}, {"from_charge": "−2", "to_charge": "−1", "above_valence_edge_in_hse06_ev": 3.25, "below_conduction_edge_in_hse06_ev": 1.95}], "u_by_charge_in_hse06_ev": {"−1": -0.19}, "states_in_hse06": [{"charge": "0", "unpaired_electrons": 0, "lowest_of_the_charges_tried_at_fermi_levels": "below 4.77 eV", "unpaired_electrons_tried_in_either_method": [0], "starts": {"HSE06": 1, "r²SCAN": 3}, "largest_force_ev_per_angstrom": 0.031}, {"charge": "−1", "unpaired_electrons": 1, "carriers": "bound", "correction_included_in_hse06_ev": 0.09, "atoms_with_most_spin": [{"atom": "La40", "spin": 0.27, "bonds": "O at 2.38, O at 2.42, O at 2.47, O at 2.51, O at 2.63, O at 2.90 Å"}, {"atom": "La36", "spin": 0.23, "bonds": "O at 2.35, O at 2.38, O at 2.43, O at 2.44, O at 2.48, O at 3.02 Å"}, {"atom": "La24", "spin": 0.12, "bonds": "O at 2.25, O at 2.33, O at 2.36, O at 2.54, O at 2.64, O at 3.11 Å"}], "other_minima": [{"uncorrected_energy_over_this_in_hse06_ev": 0.35, "unpaired_electrons": 1}, {"uncorrected_energy_over_this_in_hse06_ev": 0.7, "unpaired_electrons": 1}], "unpaired_electrons_tried_in_either_method": [1], "starts": {"HSE06": 6, "r²SCAN": 12}, "largest_force_ev_per_angstrom": 0.033, "relaxed_positions_of_atoms_that_moved_over_0.15_angstrom": {"La24": [2.54, 3.3, 10.73], "La33": [9.12, 0.66, 8.97], "O47": [1.42, 5.02, 1.84], "O52": [10.42, 2.75, 1.71], "O70": [3.91, 1.83, 0.74], "O75": [1.81, 8.23, 2.35], "O89": [-0.09, 1.65, 10.49], "O100": [0.72, 4.76, 10.77]}}, {"charge": "−2", "unpaired_electrons": 0, "carriers": "bound", "lowest_of_the_charges_tried_at_fermi_levels": "above 4.77 eV", "correction_included_in_hse06_ev": 0.36, "shortest_new_or_shortened_unbridged_contacts_between_the_films_cations": ["Al8–La34 at 3.27 Å"], "trapped_pairs": [{"what": "a pair of electrons", "mainly_on": [{"atom": "Al8", "share": 0.45, "bonds": "O at 1.83, O at 1.84, O at 1.86, La at 3.27 Å"}, {"atom": "La34", "share": 0.17, "bonds": "O at 2.28, O at 2.41, O at 2.49, O at 2.50, O at 2.53, Al at 3.27 Å"}]}], "unpaired_electrons_tried_in_either_method": [0], "starts": {"HSE06": 1, "r²SCAN": 19}, "largest_force_ev_per_angstrom": 0.01, "relaxed_positions_of_atoms_that_moved_over_0.15_angstrom": {"Al4": [5.76, 9.14, 1.14], "Al8": [7.32, 5.57, 12.28], "Al16": [6.72, 7.0, 2.55], "La30": [-0.64, 6.85, 1.96], "La35": [8.42, 9.71, 3.74], "La40": [2.48, 2.87, 2.92], "O47": [1.78, 4.32, 1.41], "O48": [5.38, 9.02, -0.62], "O54": [6.44, 8.48, 3.52], "O63": [4.66, 9.52, 5.71], "O65": [2.59, 9.39, 9.81], "O67": [8.33, 7.83, 5.31], "O71": [5.32, 7.42, 1.53], "O83": [7.41, 9.77, 1.28], "O102": [8.18, 6.77, 1.59]}}]}